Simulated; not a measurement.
{"formula": "Hg2As3Br", "space_group": "C2/c", "property": "Seebeck coefficient against doping and temperature", "of": {"carriers": "holes"}, "method": {"name": "Boltzmann equation at a constant relaxation time, on r²SCAN's bands with spin–orbit coupling and without rVV10", "program": "The DFT code and BoltzTraP2 26.3.1", "known_error": "In our only tests with gaps over 1 eV in r²SCAN, on three oxides and TiCoSb, whose gaps reach 2.2 eV, it fell short of all 14 measured coefficients, typically by a third. Our checks add no k-points between the lines that a note describes, so a value can occasionally be off by several times what they show, above all where many bands cross near an edge, as in a supercell."}, "notes": ["Each mass is that of one parabolic band with as many holes and the same conductivity or Seebeck coefficient. Those are of the holes alone, and count the undoped crystal's own among them.", "The values without an axis are for grains of all orientations side by side. In so low a symmetry the axes are the conductivity's principal ones, which are found anew at each doping and temperature.", "While one sign of carrier conducts, the coefficient depends on how the relaxation time changes with energy, and not on its length. The second set of values has scattering in proportion to the density of states, which in doped crystals missed measurements by more, nearly always falling short, and sometimes had the wrong sign.", "Doping only moves the Fermi level in the static crystal's bands, which is crude at 10²¹ per cm³. Phonon drag and polarons are left out, and whether the crystal can be so doped or so heated isn't calculated.", "The remaining notes are on the crystal's structure and ground state.", "Without spin–orbit coupling, a narrow gap in r²SCAN+rVV10 of a compound of Sb, Te, Hg or Tl can be too wide as well as too narrow."], "caution": "Some of these results are doubtful; see the notes after them.", "structure": {"cell": {"a": 8.121, "b": 9.32, "c": 8.171, "beta": 99.25}, "sites": [["Hg", "8f", 0.2213, 0.1321, 0.1538], ["As", "4e", 0, 0.295, 0.25], ["As", "8f", 0.1292, 0.4387, 0.4855], ["Br", "4e", 0, 0.8653, 0.25]], "relaxed_in": "r²SCAN+rVV10", "starting_structure": "a calculated one from the Materials Project"}, "values": {"net_doping_per_cm3": [1e+18, 1e+19, 1e+20, 1e+21], "seebeck_coefficient_microvolt_per_K": {"300 K": [543, 346, 166, 83], "600 K": [668, 470, 281, 128], "900 K": [687, 531, 336, 154]}, "seebeck_coefficient_with_scattering_by_density_of_states_microvolt_per_K": {"300 K": [494, 297, 109, 22], "600 K": [581, 383, 191, 62], "900 K": [539, 447, 254, 95]}, "seebeck_coefficient_by_axis_microvolt_per_K": {"best conducting": {"300 K": [null, null, 148, 88], "600 K": [651, 454, 267, 136], "900 K": [684, 529, 336, 164]}, "second": {"300 K": [null, null, 183, 82], "600 K": [688, 490, 298, 125], "900 K": [702, 537, 340, 150]}, "third": {"300 K": [560, 362, 179, 78], "600 K": [673, 475, 283, 118], "900 K": [672, 526, 330, 143]}}, "conductivity_over_relaxation_time_1e18_per_ohm_m_s": {"300 K": [0.038, 0.38, 3.6, 29], "600 K": [0.032, 0.32, 3.1, 26], "900 K": [0.028, 0.27, 2.7, 24]}, "conductivity_over_relaxation_time_by_axis_1e18_per_ohm_m_s": {"best conducting": {"300 K": [null, null, 5.1, 34], "600 K": [0.042, 0.42, 4.0, 32], "900 K": [0.036, 0.34, 3.4, 30]}, "second": {"300 K": [null, null, 3.0, 30], "600 K": [0.03, 0.3, 3.0, 27], "900 K": [0.028, 0.27, 2.7, 24]}, "third": {"300 K": [0.025, 0.25, 2.6, 23], "600 K": [0.024, 0.24, 2.3, 20], "900 K": [0.021, 0.2, 2.0, 17]}}, "undoped_seebeck_coefficient_microvolt_per_K": {"600 K": -381, "900 K": -276}, "undoped_seebeck_coefficient_with_scattering_by_density_of_states_microvolt_per_K": {"600 K": -752, "900 K": -535}, "undoped_seebeck_coefficient_by_axis_microvolt_per_K": {"best conducting": {"600 K": -401, "900 K": -301}, "second": {"600 K": -516, "900 K": -357}, "third": {"600 K": -180, "900 K": -149}}, "undoped_conductivity_over_relaxation_time_1e18_per_ohm_m_s": {"600 K": 0.00011, "900 K": 0.0092}, "undoped_conductivity_over_relaxation_time_by_axis_1e18_per_ohm_m_s": {"best conducting": {"600 K": 0.00015, "900 K": 0.012}, "second": {"600 K": 9.8e-05, "900 K": 0.0082}, "third": {"600 K": 7.9e-05, "900 K": 0.0075}}, "undoped_carriers_of_each_sign_per_cm3": {"600 K": 1100000000000000.0, "900 K": 1.1e+17}, "fermi_level_below_the_valence_band_top_eV": {"300 K": [-0.1, -0.04, 0.04, 0.17], "600 K": [-0.26, -0.14, -0.02, 0.15], "900 K": [-0.46, -0.28, -0.1, 0.12]}, "conductivity_mass_in_electron_masses": {"300 K": [0.75, 0.75, 0.79, 0.98], "600 K": [0.88, 0.89, 0.91, 1.1], "900 K": [1.0, 1.0, 1.1, 1.2]}, "seebeck_mass_in_electron_masses": {"300 K": [1.5, 1.5, 1.5, 2.9], "600 K": [1.9, 1.9, 2.0, 2.4], "900 K": [2.1, 2.1, 2.1, 2.1]}, "highest_power_factor_over_relaxation_time_1e10_W_per_m_K2_s": {"300 K": 20, "600 K": 44, "900 K": 56}, "doping_at_that_power_factor_per_cm3": {"300 K": 1e+21, "600 K": 9e+20, "900 K": 8e+20}, "seebeck_coefficient_at_that_power_factor_microvolt_per_K": {"300 K": 83, "600 K": 137, "900 K": 169}, "with_a_coefficient_of_at_least_100_microvolt_per_K": {"highest_power_factor_over_relaxation_time_1e10_W_per_m_K2_s": {"300 K": 17}, "doping_at_that_power_factor_per_cm3": {"300 K": 5e+20}, "seebeck_coefficient_at_that_power_factor_microvolt_per_K": {"300 K": 100}}, "gap_of_these_bands_eV": 1.18}, "ground_state": {"method": "r²SCAN+rVV10", "program": "dft", "energy_above_hull_meV_per_atom": 0, "magnetic_order": "none"}, "notes_on_the_results": {"notes": ["The undoped crystal's own electrons and holes change the coefficient by 10 μV/K or more up to 10¹⁸ per cm³ at 900 K, and the second set's often at heavier doping and lower temperature too. Those values hang on the gap, and on giving electrons and holes the same relaxation time. r²SCAN usually makes a gap too narrow. HSE06 gives these bands a gap of 1.45 eV.", "The bands have a gap of 1.18 eV, against a gap of 1.19 eV without spin–orbit coupling.", "Within 0.3 eV of their top, the valence bands have maxima at a point near k = (0.08, 0.98, 0.31) (2 valleys), at the zone-boundary point k = (0.5, 0.5, 0) (2 valleys, 0.13 eV lower) and at Γ (one valley, 0.14 eV lower). Here k is in the reciprocal axes of the conventional cell. Valleys with a barrier of under 15 meV between them count as one. Where two bands cross, the interpolation can make the crossing look like a valley.", "The sums count the calculated bands' states within 1.2 eV of the band edges, with BoltzTraP2's limit on the Fermi function's argument (fd._FD_XMAX) set to 60. For the second set, our script finds the mean squared velocity at each energy in bins of 0.005 meV, on up to eight randomly shifted k-meshes.", "BoltzTraP2 interpolated the bands from 1,588 k-points that symmetry leaves distinct, and misses further points near the edges by about 1 meV. The crystal's lattice planes lie up to 8.1 Å apart, so each k-point near a band edge was put on a line of 12 across the zone, at right angles to those planes. As a check, the sums were repeated with lines of half as many, and with a Fourier series that is smoother from one line to the next, each time with other random shifts. That changes the given tables of Seebeck coefficients and conductivities by 5% or less, with a coefficient's size taken as at least 86 μV/K and at most 500. Any that it changes by over 5%, or doesn't give, is null, as is an axis's coefficient wherever its conductivity is. So is any mass or power factor that rests on one, or itself changes by over 10%, or whose best doping isn't settled.", "The undoped values hang on the gap, and the coefficient above all on the assumption that electrons and holes have the same relaxation time. At 600 K they hold only for a perfect crystal, since a real one's defects can outnumber so few carriers. At 300 K so few carriers cross the gap that they aren't given.", "The highest power factor is sought among the dopings of 10¹⁷ to 10²¹ per cm³ that give the coefficient the carriers' own sign, and leave the Fermi level within 0.5 eV of the gap. At 300 K it is still rising at one of those limits. At 300 K its coefficient is under 100 μV/K in size, so the carriers' own conduction of heat would leave a poor thermoelectric.", "The remaining notes are on the crystal's structure and ground state.", "Learned potentials relaxed some other structures of this formula and put them higher, and DFT didn't calculate them, so one may still be lower."]}, "run_times": {"this_property": ["r²SCAN single point, 2 runs (12 atoms): 11 s (32 k-points) and 27 s (147 k-points) on 4 vCPUs (AMD EPYC).", "r²SCAN single point with band energies, 3 runs (12 atoms, 32 k-points): from 8 s (bands at 55 k-points) to 11 s (bands at 72 k-points) on 16 vCPUs (AMD EPYC), summing to 28 s.", "r²SCAN+SOC single point with band energies, 5 runs (12 atoms, 32 k-points): from 19 s (bands at 44 k-points) to 70 s (bands at 117 k-points) on 16 vCPUs, summing to 4.0 min.", "r²SCAN+SOC single point with band energies, 5 runs (12 atoms, 32 k-points): from 79 s (bands at 216 k-points) to 3.3 min (bands at 217 k-points) on 16 vCPUs (Intel Xeon), summing to 13 min.", "BoltzTraP2, band interpolation and Boltzmann transport, 3 runs (12 atoms, 10 bands): from 13 s to 19 s (both of those: 1,588 irreducible k-points) on 4 vCPUs, summing to 48 s.", "BoltzTraP2, band interpolation and search for valleys (12 atoms, 10 bands, 512 irreducible k-points): 4 s on 4 vCPUs (AMD EPYC).", "Together these used 4.9 vCPU-hours."]}}